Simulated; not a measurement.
{"formula": "YbPtAl", "space_group": "Pnma", "property": "Bader charges", "method": {"name": "r²SCAN, with Bader's analysis of the density", "program": "our DFT code", "known_error": "In our tests on over 100 crystals, our DFT code's and VASP's mean charges of an element differed by 0.01 e in the median, and by about 0.3 e at most, in perchlorates, where our DFT code's match a calculation with all the electrons."}, "notes": ["A Bader charge is not an oxidation state: in a salt it's usually smaller, and in an alloy it also counts how the atoms share the space.", "Our own script averages the atoms' charges, and gives any maximum of the density on a bond between two like atoms of a non-metal or metalloid to those atoms.", "Electrons between the atoms, as in an electride, count as an atom's unless the density has a maximum there.", "The values leave out spin–orbit coupling.", "The remaining notes are on the crystal's structure and ground state.", "r²SCAN binds trivalent Yb too weakly, by about 0.6 eV for each Yb atom beyond its usual error, and divalent YbCl₂ by 0.4, in our tests against measurement. It also puts Yb's filled 4f levels too high, which narrows the gap of a compound of divalent Yb or closes it."], "caution": "The crystal's structure or ground state is in some doubt; see the notes after the results.", "values": {"mean_charges_e": {"Yb": 1.41, "Pt": -2.95, "Al": 1.54}, "mean_basin_volumes_Å3": {"Yb": 15.6, "Pt": 33.1, "Al": 9.3}}, "structure": {"cell": {"a": 6.96, "b": 4.273, "c": 7.803}, "sites": [["Yb", "4c", 0.0279, 0.25, 0.1776], ["Pt", "4c", 0.2781, 0.25, 0.8795], ["Al", "4c", 0.1419, 0.25, 0.5627]], "relaxed_in": "r²SCAN", "starting_structure": "a calculated one from the Materials Project"}, "ground_state": {"method": "r²SCAN", "program": "our DFT code", "energy_above_hull_meV_per_atom": 0, "magnetic_order": "none"}, "notes_on_the_results": {"notes": ["The remaining notes are on the crystal's structure and ground state.", "Learned potentials relaxed some other structures of this formula and put them higher, and DFT didn't calculate them, so one may still be lower.", "Spin–orbit coupling takes the ground state's density of states at the Fermi level from 0.93 to 1.82 per eV per atom. So large a change may come from a sharp peak, and is then unreliable."]}, "run_times": {"this_property": ["Our DFT code, r²SCAN single point with Bader charges (12 atoms, 400 k-points): 24 s on 16 vCPUs (AMD EPYC)."]}}